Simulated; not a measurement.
{"formula": "Sr2CaMoO6", "space_group": "Fm-3m", "property": "lattice thermal conductivity", "of": {"temperature_K": 300}, "method": {"name": "harmonic phonons by finite displacements in r²SCAN", "program": "Our DFT code for the forces and phonopy 4.13 for the interpolation, with our own scripts for the force constants and sums", "known_error": "In our tests of r²SCAN, 11 of 136 crystals with a measured structure had an imaginary mode, and in 7 crystals whose lowest mode was at 20i to 73i cm⁻¹, VASP's lay within 9 cm⁻¹ of it."}, "notes": ["The remaining notes are on the crystal's structure and ground state.", "A real form can lie above another if it is made at high pressure or temperature. DFT can also misrank two forms, as r²SCAN puts rutile above anatase, and hcp Co above bcc.", "The gap in r²SCAN is typically 20 to 30% too narrow, by our tests."], "caution": "Some of these results are doubtful; see the notes after them.", "structure": {"cell": {"a": 8.247}, "sites": [["Sr", "8c", 0.25, 0.25, 0.25], ["Ca", "4a", 0, 0, 0], ["Mo", "4b", 0.5, 0.5, 0.5], ["O", "24e", 0.2689, 0, 0]], "relaxed_in": "r²SCAN", "starting_structure": "a calculated one from the Materials Project"}, "values": {"conductivity_W_per_m_K": null}, "ground_state": {"method": "r²SCAN", "program": "our DFT code", "energy_above_hull_meV_per_atom": 68, "magnetic_order": "none"}, "notes_on_the_results": {"notes": ["No conductivity was calculated, since the Boltzmann equation needs every phonon to be real.", "There are imaginary modes at 6 of the 6 wavevectors that were calculated. The lowest calculated mode is 184i cm⁻¹ at Γ. It has 100% of its kinetic energy on O. O moves furthest. So the crystal would distort at 0 K, unless zero-point motion prevents it. Heat can make such a structure stable, which harmonic phonons can't show.", "The remaining notes are on the crystal's structure and ground state.", "The crystal lies 68 meV per atom above another structure of this formula, a measured one (COD 1536764) in space group P2_1/c."]}, "run_times": {"this_property": ["Our DFT code, r²SCAN single point (10 atoms, 256 k-points): 11 s on 4 vCPUs (AMD EPYC).", "Our DFT code, r²SCAN single point, 24 runs: from 9 s (10 atoms, 256 k-points) to 43 s (40 atoms, 64 k-points) on 16 vCPUs (AMD EPYC), summing to 10 min.", "Our DFT code, r²SCAN DFPT permittivity and Born charges with their ground state (10 atoms, 5×5×5 k-mesh, further k-points of its own for the field's response): 15 s on 4 vCPUs (AMD EPYC).", "phonopy, phonon spectrum and thermal properties from given force constants (10 atoms): 3 s on 4 vCPUs (AMD EPYC).", "phonopy, phonon density of states from given force constants (10 atoms): 3 s on 4 vCPUs (AMD EPYC).", "Together these used 2.8 vCPU-hours."]}}